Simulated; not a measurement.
{"formula": "Y2Pt4InSn3", "space_group": "P-4m2", "property": "optical response and colour of a metal", "method": {"name": "r²SCAN", "program": "dft", "known_error": "In our tests on 21 metals, its reflectance near 633 nm missed the measured one by 4 percentage points in the median, but by 19 to 28 in copper, TiN and AuAl₂, and in an earlier test by 38 in VN."}, "notes": ["The spectrum is that of independent particles, without local fields or spin–orbit coupling. The free electrons' damping isn't calculated, but taken as 0.1 eV. The transitions between bands are smeared by 0.1 eV, and their lifetimes, which would smooth peaks and dips, are left out.", "A reflectance is a flat surface's at normal incidence, and the colour is that of its mirror reflection in daylight. They and ε are means over polarisations. The film is free-standing and has that mean ε, and the sunlight is AM1.5G. The sphere is far smaller than the wavelength, and a value for a range is a mean over photon energy. The dip is the lowest clear local minimum from 390 to 750 nm, and its place is only rough.", "The lowest plasmon is taken as the first energy at which ε₁ rises through zero with an ε₂ under 2, or under 5 if that zero is sharp. The strongest peak of energy loss can lie far higher. Over 8 eV ε₁ often grazes zero, so the plasmon can be many eV wide, and another zero could have counted. Its energy hasn't been tested against measurement."], "values": {"unscreened_plasma_energy_of_free_electrons_eV": 4.81, "least_unscreened_plasma_energy_over_polarisations_eV": 4.13, "polarisation_of_plasmon_and_onset": "across c", "lowest_plasmon_eV": 13.81, "interband_onset_eV": null, "reflectance_percent": {"450 nm": 38, "550 nm": 42, "633 nm": 52, "650 nm": 53}, "permittivity_at_633_nm": {"ε1": -2.1, "ε2": 11}, "dip_in_reflectance": {"wavelength_nm": 440, "reflectance_percent": 37}, "interband_ε2": {"0.5 eV": 60, "0.75 eV": 41, "1 eV": 22, "1.25 eV": 15, "1.5 eV": 14, "2 eV": 11, "3 eV": 10, "5 eV": 7.2}, "plasmonic_quality_−ε1/ε2_at_633_nm": 0.19, "colour_CIELAB": {"L*": 72, "a*": 2, "b*": 5, "C*": 6}, "sunlight_absorbed_by_an_opaque_piece_percent": 42, "daylight_through_a_10_nm_film_percent": 38, "width_of_hyperbolic_range_eV": 0.0, "absorption_of_a_small_sphere_in_water_um2_per_um3": {"400 to 700 nm": 21, "700 to 1350 nm": 7.6}, "mean_interband_ε2_from_800_to_2500_nm": 28}, "structure": {"cell": {"a": 4.449, "c": 10.956}, "sites": [["Y", "2g", 0, 0.5, 0.24], ["Pt", "1a", 0, 0, 0], ["Pt", "1b", 0.5, 0.5, 0], ["Pt", "2g", 0, 0.5, 0.6377], ["In", "1c", 0.5, 0.5, 0.5], ["Sn", "1d", 0, 0, 0.5], ["Sn", "2g", 0, 0.5, 0.87]], "relaxed_in": "r²SCAN", "starting_structure": "a guess, made by putting other elements into a known structure and scaling its cell"}, "ground_state": {"method": "r²SCAN", "program": "dft", "energy_above_hull_meV_per_atom": 119, "magnetic_order": "none"}, "notes_on_the_results": {"notes": ["The free electrons' plasma energy is 4.81 eV (5.1 across c and 4.1 along c). The plasmon is given for light polarised across c, where the crystal conducts best. That polarisation's ε₁ first rises through zero at 1.81 eV, but with an ε₂ of 13 that is too damped to count as a plasmon. The lowest zero that is sharp, or has little loss, is the plasmon at 13.81 eV.", "Up to 8 eV, the mean ε₂ of the transitions between bands has a local peak of 12 at 3.6 eV. For light polarised across c, the ε₂ of the transitions between bands is already over 1 at 0.3 eV, the lowest energy that is looked at, so no onset is given. A clear window, in which it stays under 1 just above the plasmon, is looked for only where the plasmon lies under 5 eV.", "At 633 nm, by axis, ε is −0.04 + 13i across c and −6.3 + 7.0i along c. Depending on the polarisation, it reflects 47% across c and 61% along c, a contrast of 14 points.", "Between 0.5 and 5 eV, a small sphere of it in water absorbs with its most prominent peak at 2.08 eV, where its cross-section for each volume is 23 μm² per μm³ and ε is −3.0 + 6.5i for the polarisation that absorbs most. By 5 eV that cross-section has risen further, to 64. The sphere's plasmon needs ε₁ near −3.5 and a small ε₂.", "From 4.59 eV to 4.98 eV, ε₁ is negative for one polarisation and positive for another, and that is the widest of several such stretches. But to count as hyperbolic it has to be larger in size than ε₂ in both, and no such range is 0.05 eV wide. Within that stretch it comes nearest at 4.76 eV, where ε is 0.28 + 7.4i across c and −2.3 + 7.3i along c."]}, "run_times": {"this_property": ["r²SCAN single point with independent-particle optics (10 atoms, 294 k-points, 147-point k-mesh for the optics, 170 bands, k·p interpolation between the k-points): 2.3 min on 4 vCPUs (AMD EPYC)."]}}